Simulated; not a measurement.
{"formula": "ScFeBC", "space_group": "P4/nmm", "property": "orbital make-up of the electronic states", "method": {"name": "r²SCAN, with Löwdin's projections of the states", "program": "our DFT code", "known_error": "In our tests on 61 crystals, our DFT code and VASP agreed within 0.05 eV on a centre and 1 point on a share nine times in ten, but another choice of orbitals often changes a share by 10 to 60% of itself, and typically moves a centre by 0.1 eV, or by 0.3 for an early metal's d and 0.7 for a metal's p."}, "notes": ["Our DFT code projects the states on free atoms' orbitals, made orthogonal by Löwdin's method, and our own script averages over energy, so counts and shares are approximate.", "A shell's centre is the mean energy of the middle 80% of its filled states, over all its element's atoms, and its marks are the means around their 10% and 90% points. Its count includes its share of the bonds, so a formally empty shell has one too.", "Energies are from the Fermi level, and states are counted down to −12 eV, or −17 for Sc 3d, B 2p and C 2p. A shell may have gaps between its marks, so its centre is a mean and needn't be a level. Weight in a distant band can pull a mark far out, and the centre too.", "Densities of states are of both spins, and are converged to about 5%, except beside narrow peaks and in dips. Those at the Fermi level are averaged over about 0.1 eV, so beside a steep edge they take in its tail.", "The rest of the states lies in shells that aren't named, such as most elements' outer s, or in no orbital, as between the atoms. Most metals' empty p shells aren't projected on, so their neighbours' counts and shares take in part of that weight.", "The d shell of Sc is wide enough to take in part of the neighbours' states, so its weight in the filled states and at the Fermi level can be too high.", "The remaining notes are on the crystal's structure and ground state.", "r²SCAN puts the magnetic metals Cr, Fe and Co too low in energy beside many of their compounds, so one that has been made can seem unstable, most of all where that element is among its competing phases.", "r²SCAN can give a metal moments that are too large, or that the real one lacks, and can choose the wrong order."], "structure": {"origin_choice": 2, "cell": {"a": 3.344, "c": 7.8}, "sites": [["Sc", "2c", 0.25, 0.25, 0.3498], ["Fe", "2a", 0.75, 0.25, 0], ["B", "2c", 0.25, 0.25, 0.8221], ["C", "2c", 0.25, 0.25, 0.6347]], "relaxed_in": "r²SCAN", "starting_structure": "a calculated one from the Alexandria database"}, "values": {"filled_shells": {"Sc 3d": {"electrons_per_atom": 1.7, "centre_eV": -2.97, "lower_mark_eV": null, "upper_mark_eV": -0.7}, "Fe 3d": {"electrons_per_atom": 6.8, "centre_eV": -2.5, "lower_mark_eV": -4.9, "upper_mark_eV": -0.7}, "B 2p": {"electrons_per_atom": 2.6, "centre_eV": null, "lower_mark_eV": null, "upper_mark_eV": -1.8}, "C 2p": {"electrons_per_atom": 3.4, "centre_eV": -3.17, "lower_mark_eV": -6.1, "upper_mark_eV": -1.1}}, "states_at_the_fermi_level_per_eV_per_atom": 0.3, "mean_states_per_eV_per_atom_in_ranges_from_the_fermi_level": {"−1.5 to 0 eV": 0.47, "−0.3 to 0 eV": 0.33, "0 to 0.3 eV": 0.34, "0 to 1.5 eV": 0.36}, "shares_at_the_fermi_level_percent": {"Fe 3d": 52, "C 2p": 16, "Sc 3d": 16, "B 2p": 10, "the rest": 6}, "states_at_the_fermi_level_per_eV_per_atom_of_its_element": {"Sc 3d": 0.19, "Fe 3d": 0.64, "B 2p": 0.13, "C 2p": 0.2}}, "ground_state": {"method": "r²SCAN", "program": "our DFT code", "energy_above_hull_meV_per_atom": 77, "magnetic_order": "ferromagnetic"}, "notes_on_the_results": {"notes": ["Part of B 2p lies far down, among the s bands, which pull its lower mark down to −9.3 eV, and can pull its centre too, which comes out at −4.49 eV, so neither is given as a value.", "Part of Sc 3d lies far down, among the s bands, which pull its lower mark down to −8.7 eV, so that isn't given as a value.", "Within 1.5 eV of the Fermi level the density of states, per eV and atom and averaged over about 0.1 eV, is highest (0.95) at the lower end of that range. Within 1.5 eV of the Fermi level it is lowest (0.29) at +1.15 eV."]}, "run_times": {"this_property": ["Our DFT code, r²SCAN single point with density of states (8 atoms, 605 k-points, 3,600-point k-mesh for the density of states, spin-polarised): 19 s on 16 vCPUs (AMD EPYC)."]}}